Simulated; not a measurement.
{"series": "Guests making the same hops into vacancies of amorphous MoN, in which only the guest changes", "guest": "W", "host": "amorphous MoN", "what": "One W atom on a site of Mo, hopping into a vacancy of that site's element beside it. A real glass needn't diffuse by vacancies, which can close up, above all when it's warm.", "method": "Plane-wave PAW DFT in our DFT code, in neutral cells at the host's own lattice, with a Gaussian smearing of 0.1 eV and no vibrational terms. r²SCAN relaxed the atoms to about 0.025 eV/Å, and ran climbing-image elastic bands to 0.06, at the one k-point (¼, ¼, ¼) and without the program's default test that a top has only one unstable direction. Its energies are single points with a search for lower electronic states, on a shifted 2×2×2 mesh, with a smooth cutoff centred on 510 eV, and are extrapolated to no smearing. PBEsol and RPBE have the same structures, scaled to the host's volume in that functional, with no relaxation or search of their own, so a very low barrier can come out negative. They start from r²SCAN's state, or for a foreign guest from V to Ni afresh, with a moment on it.", "search": "The learned potential PET-MAD-S 1.6 tried 24 random vacancies, each with up to three of its nearest like atoms. 24 stayed open at both ends of a hop with a barrier, and each took its easiest such hop. r²SCAN ran 12 of them for the host's own atom, and these are among those that it confirmed. So they aren't a fair sample of all its sites, and probably favour that atom over a guest. A guest starts from that atom's band. The potential also relaxed three bowed paths for it, and r²SCAN ran the lowest that went another way, if that was about as low. Other neighbours' hops, and the vacancy's way back round the guest, weren't tried.", "definitions": "The substitution energy is that of exchanging a host atom for the guest, with both elements as reservoirs. It and the binding count from any lower state to which the host relaxed once its atom was put back (host_settled_by_eV). A vacancy's formation energy is against its own element too. The binding is positive where the guest makes the vacancy cheaper to form. The barrier is the path's top over its start. The activation over the host's own atom is the guest's barrier, less that atom's on the same hop and less the binding. An element's reference is its crystal, relaxed in each functional: body-centred cubic W; body-centred cubic Mo. A rate is (kT/h) exp(−barrier/kT), with that prefactor assumed, for a guest that is already at the start. It ignores the hop back, and so is no rate of diffusion. Neighbours lie within 0.45 Å of the sum of the two covalent radii. Charges and volumes are Bader's, and are null where the program warned of unstable basins at or beside the guest, and for Be, whose charges proved erratic. Moments are Hirshfeld's, and in a host that is otherwise no magnet a small one on the cell alone may be an artefact. atoms_near lists those within 3.6 Å of the guest, by their x, y and z from it in Å. band is at the one k-point, and gives each image's distance of the guest from its start in Å, and its energy in eV. Of the other bands, an unfinished one was usually stopped as too high, so its top is no saddle, and one to no well ends under 0.05 eV below its top. band's_warnings are the program's own codes. estimated_change_at_a_relaxed_volume_eV comes from the pressures and the bulk modulus, and isn't included in any value.", "lab_check": "This sort of host hasn't been checked. In metallic glasses, changes between guests in the main method's mean activation over the host's own atom missed those in measured activation energies of diffusion by 105% of their size.", "known_errors": "Sites differ, and one guest's barriers in one host scatter by a median 60% of their mean. A missed path leaves a barrier too high. Twice as many bowed paths from another seed moved 48 barriers by a mean of 0.000 eV (0.0% of their mean size). Going from the one k-point to the mesh moved 1309 barriers of voids and vacancies by a mean of 0.05 eV (5% of their mean size), and a 3×3×3 mesh then moved 16 voids' barriers by a mean of 0.02 eV (1% of their mean size). VASP's r²SCAN, on the same structures, differed from 23 barriers by a mean of 0.005 eV (0.5% of their mean size). The test of a top's order left 13 voids' barriers unchanged, 12 of them in metallic glasses. Three more, in trial cells of nitrides, gave no comparison, as the repeat found a lower start. No larger cell was tried.", "the_host": {"cells": "3 periodic cells with no surface, chosen from four or five for a low energy and no strong Bragg peak, though so small a cell can be partly ordered or demixed. Learned potentials quenched them from the melt (NEP89, under 1 GPa, at about 400 K/ps; PET-MAD-S 1.6 at about 200 K/ps), with springs to keep hot anions from pairing. The learned PET-MAD-S 1.6 annealed each briefly and kept whichever of 430 or more local disturbances, swaps of unlike atoms among them, lowered it, and r²SCAN relaxed it to about zero stress. Such a glass can still settle further, and a deposited film can be more porous, less pure or crystalline.", "atoms_in_a_cell": {"Mo": 56, "N": 56}, "in_r²SCAN_without_spin": {"density_g_cm3": 7.95, "one_cell's_rough_bulk_modulus_GPa": 240, "states_at_the_Fermi_level_per_eV_and_atom": 0.39, "mean_Bader_charges_e": {"Mo": 1.4, "N": -1.4}}}, "over_the_hops": {"on_Mo_sites": {"substitution_energy_eV": {"count": 4, "mean": {"r²SCAN": 0.28, "PBEsol": 0.25, "RPBE": 0.25}, "r²SCAN's_range": [0.2, 0.35], "r²SCAN's_standard_error": 0.03, "methods'_agreement_beyond_0.05_eV": {"on_each_member's_sign": {"agree": 4, "disagree": 0}, "on_each_pair's_order": {"agree": 4, "disagree": 0, "too_close_to_tell": 2}}}, "binding_to_the_vacancy_eV": {"count": 3, "mean": {"r²SCAN": 0.09, "PBEsol": 0.06, "RPBE": 0.07}, "r²SCAN's_range": [0.01, 0.15], "r²SCAN's_standard_error": 0.04, "methods'_agreement_beyond_0.05_eV": {"on_each_member's_sign": {"agree": 2, "disagree": 0, "too_close_to_tell": 1}, "on_each_pair's_order": {"agree": 2, "disagree": 0, "too_close_to_tell": 1}}}, "barrier_eV": {"count": 4, "mean": {"r²SCAN": 1.44, "PBEsol": 1.38, "RPBE": 1.39}, "r²SCAN's_range": [1.14, 2.23], "r²SCAN's_standard_error": 0.26, "methods'_agreement_beyond_0.05_eV": {"on_each_member's_sign": {"agree": 4, "disagree": 0}, "on_each_pair's_order": {"agree": 3, "disagree": 0, "too_close_to_tell": 3}}}, "activation_over_the_host's_own_atom_eV": {"count": 3, "mean": {"r²SCAN": 0.06, "PBEsol": 0.01, "RPBE": 0.06}, "r²SCAN's_range": [-0.12, 0.43], "r²SCAN's_standard_error": 0.18, "methods'_agreement_beyond_0.05_eV": {"on_each_member's_sign": {"agree": 3, "disagree": 0}, "on_each_pair's_order": {"agree": 2, "disagree": 0, "too_close_to_tell": 1}}}}}, "hops": [{"hop": 1, "cell": 1, "between_sites_of": "Mo", "no_binding": "Beside the vacancy the guest led to an arrangement that is lower for the host's own atom too, and that gain would count as binding.", "barrier_eV": {"r²SCAN": 1.16, "PBEsol": 1.15, "RPBE": 1.28}, "end_over_start_eV": {"r²SCAN": -0.92, "PBEsol": -0.82, "RPBE": -0.75}, "substitution_energy_eV": {"r²SCAN": 0.2, "PBEsol": 0.18, "RPBE": 0.18}, "barrier_of_the_host's_own_atom_eV": {"r²SCAN": 0.97, "PBEsol": 1.08, "RPBE": 1.12}, "vacancy's_formation_energy_with_no_guest_eV": {"PBEsol": 2.92, "RPBE": 2.32}, "log10_of_the_hop's_rate_per_s": {"100 °C": {"r²SCAN": -2.8, "PBEsol": -2.7, "RPBE": -4.3, "spread": 1.6}, "400 °C": {"r²SCAN": 4.4, "PBEsol": 4.5, "RPBE": 3.6, "spread": 0.9}}, "in_r²SCAN": {"with_no_vacancy": {"distance_from_the_site_Å": 0.0, "neighbours": {"Mo": {"count": 11, "shortest_Å": 2.73, "mean_Å": 3.04}, "N": {"count": 4, "shortest_Å": 2.01, "mean_Å": 2.06}}, "charge_e": 1.43, "volume_Å³": 12.7, "moment_μB": 0.0}, "at_the_start": {"neighbours": {"Mo": {"count": 9, "shortest_Å": 2.7, "mean_Å": 2.98}, "N": {"count": 4, "shortest_Å": 1.97, "mean_Å": 2.04}}, "charge_e": 1.51, "volume_Å³": 13.3, "moment_μB": 0.0}, "at_the_top": {"neighbours": {"Mo": {"count": 9, "shortest_Å": 2.59, "mean_Å": 3.08}, "N": {"count": 6, "shortest_Å": 2.08, "mean_Å": 2.25}}, "charge_e": 1.59, "volume_Å³": 12.8, "moment_μB": 0.0, "atoms_near": "N 0.72 -1.60 1.10; N 0.99 1.43 -1.17; N -0.97 -1.68 -0.85; N -1.72 1.09 -0.75; N 0.51 1.79 1.69; N 1.66 -1.21 -1.48; Mo 0.78 -0.10 2.47; Mo -2.67 -0.74 -0.24; Mo -0.74 1.28 -2.46; Mo 2.64 -1.24 0.48; Mo 2.11 2.13 0.52; Mo -1.97 -0.27 2.58; Mo -0.67 -3.20 0.73; N -2.17 -2.03 1.58; Mo 2.87 0.66 -1.73; Mo -1.52 -1.38 -2.80; N -3.30 0.74 1.18"}, "moving_most_across_the_top": "the guest", "at_the_end": {"neighbours": {"Mo": {"count": 10, "shortest_Å": 2.73, "mean_Å": 3.04}, "N": {"count": 4, "shortest_Å": 2.03, "mean_Å": 2.08}}, "charge_e": 1.31, "volume_Å³": 14.1, "moment_μB": 0.0}, "jump_Å": 2.86, "neighbours_left_behind": 9, "other_atoms_that_moved_over_1_Å": [], "band": [[0.0, 0.0], [0.0, 0.05], [0.2, 0.14], [0.2, 0.33], [0.2, 0.67], [0.6, 1.15], [1.3, 0.65], [1.6, 0.53], [2.1, 0.19], [2.4, -0.48], [2.9, -1.02]], "moved_with_spin": false, "rise_in_the_cell's_pressure_from_start_to_top_GPa": -0.55, "estimated_change_at_a_relaxed_volume_eV": {"barrier": -0.02}}}, {"hop": 2, "cell": 1, "between_sites_of": "Mo", "barrier_eV": {"r²SCAN": 1.21, "PBEsol": 1.11, "RPBE": 1.23}, "end_over_start_eV": {"r²SCAN": -0.52, "PBEsol": -0.52, "RPBE": -0.45}, "substitution_energy_eV": {"r²SCAN": 0.29, "PBEsol": 0.24, "RPBE": 0.26}, "binding_to_the_vacancy_eV": {"r²SCAN": 0.15, "PBEsol": 0.12, "RPBE": 0.13}, "activation_over_the_host's_own_atom_eV": {"r²SCAN": -0.12, "PBEsol": -0.12, "RPBE": -0.06}, "barrier_of_the_host's_own_atom_eV": {"r²SCAN": 1.17, "PBEsol": 1.1, "RPBE": 1.17}, "vacancy's_formation_energy_with_no_guest_eV": {"r²SCAN": 1.93, "PBEsol": 2.22, "RPBE": 1.52}, "log10_of_the_hop's_rate_per_s": {"100 °C": {"r²SCAN": -3.4, "PBEsol": -2.0, "RPBE": -3.8, "spread": 1.8}, "400 °C": {"r²SCAN": 4.1, "PBEsol": 4.9, "RPBE": 3.9, "spread": 1.0}}, "in_r²SCAN": {"with_no_vacancy": {"distance_from_the_site_Å": 0.0, "neighbours": {"Mo": {"count": 6, "shortest_Å": 2.65, "mean_Å": 2.86}, "N": {"count": 6, "shortest_Å": 2.02, "mean_Å": 2.12}}, "charge_e": 1.93, "volume_Å³": 10.7, "moment_μB": 0.0}, "at_the_start": {"neighbours": {"Mo": {"count": 6, "shortest_Å": 2.72, "mean_Å": 3.0}, "N": {"count": 6, "shortest_Å": 1.92, "mean_Å": 2.12}}, "charge_e": 2.1, "volume_Å³": 11.0, "moment_μB": 0.0, "atoms_near": "N -1.33 0.89 1.06; N 1.56 1.32 0.39; N 0.82 -1.46 1.25; N -0.70 1.10 -1.64; N -1.51 -1.52 -0.39; N 1.66 -0.99 -1.29; Mo 0.09 -2.23 -1.55; Mo 2.67 -0.89 0.49; Mo -2.49 -0.75 1.21; Mo 0.69 2.63 -1.07; Mo 0.96 0.07 -2.91; N 2.16 1.70 -2.22; Mo -1.31 2.82 1.73; N -0.64 -1.37 -3.25"}, "at_the_top": {"neighbours": {"Mo": {"count": 7, "shortest_Å": 2.9, "mean_Å": 3.12}, "N": {"count": 6, "shortest_Å": 1.9, "mean_Å": 2.16}}, "charge_e": 2.14, "volume_Å³": 11.7, "moment_μB": 0.0, "atoms_near": "N -1.78 0.62 0.25; N 1.82 0.76 -0.40; N 1.01 -1.72 0.72; N 0.13 1.15 1.83; N -0.47 0.64 -2.19; N -1.30 -1.87 -0.92; Mo -2.55 -1.26 0.57; Mo 0.87 2.11 -1.82; Mo -1.36 2.42 1.01; Mo 1.20 2.60 0.72; N 1.76 -1.46 -2.02; Mo 2.74 -1.33 -0.28; Mo 0.18 -2.71 -2.10"}, "moving_most_across_the_top": "the guest", "at_the_end": {"neighbours": {"Mo": {"count": 7, "shortest_Å": 2.76, "mean_Å": 3.1}, "N": {"count": 5, "shortest_Å": 1.99, "mean_Å": 2.05}}, "charge_e": 2.07, "volume_Å³": 11.8, "moment_μB": 0.0}, "jump_Å": 2.44, "neighbours_left_behind": 7, "other_atoms_that_moved_over_1_Å": [], "band": [[0.0, 0.0], [0.3, 0.28], [0.8, 1.23], [1.4, 0.39], [1.9, -0.08], [2.0, -0.17], [2.0, -0.12], [2.0, -0.04], [2.4, 0.32], [2.5, -0.26], [2.4, -0.4]], "moved_with_spin": false, "estimated_change_at_a_relaxed_volume_eV": {"barrier": -0.03}}}, {"hop": 3, "cell": 2, "between_sites_of": "Mo", "barrier_eV": {"r²SCAN": 2.23, "PBEsol": 2.16, "RPBE": 2.01}, "end_over_start_eV": {"r²SCAN": -0.05, "PBEsol": -0.01, "RPBE": -0.09}, "substitution_energy_eV": {"r²SCAN": 0.27, "PBEsol": 0.23, "RPBE": 0.24}, "binding_to_the_vacancy_eV": {"r²SCAN": 0.01, "PBEsol": -0.03, "RPBE": -0.02}, "activation_over_the_host's_own_atom_eV": {"r²SCAN": 0.43, "PBEsol": 0.32, "RPBE": 0.39}, "barrier_of_the_host's_own_atom_eV": {"r²SCAN": 1.79, "PBEsol": 1.87, "RPBE": 1.65}, "vacancy's_formation_energy_with_no_guest_eV": {"r²SCAN": 1.06, "PBEsol": 1.34, "RPBE": 0.83}, "log10_of_the_hop's_rate_per_s": {"100 °C": {"r²SCAN": -17.2, "PBEsol": -16.3, "RPBE": -14.3, "spread": 2.9}, "400 °C": {"r²SCAN": -3.5, "PBEsol": -3.0, "RPBE": -1.9, "spread": 1.6}}, "in_r²SCAN": {"with_no_vacancy": {"distance_from_the_site_Å": 0.0, "neighbours": {"Mo": {"count": 10, "shortest_Å": 2.69, "mean_Å": 3.07}, "N": {"count": 4, "shortest_Å": 2.05, "mean_Å": 2.09}}, "charge_e": 1.29, "volume_Å³": 14.0, "moment_μB": 0.0, "cell's_moment_μB": 0.1}, "at_the_start": {"neighbours": {"Mo": {"count": 8, "shortest_Å": 2.71, "mean_Å": 3.05}, "N": {"count": 4, "shortest_Å": 2.0, "mean_Å": 2.08}}, "charge_e": 1.38, "volume_Å³": 15.0, "moment_μB": 0.0, "atoms_near": "N -0.26 -1.77 0.89; N -0.58 0.56 -1.90; N -0.45 2.04 0.34; N 1.01 -1.43 -1.25; Mo 1.33 1.87 1.44; Mo -2.09 -1.11 1.45; Mo -2.46 -0.27 -1.45; Mo 0.37 2.62 -1.48; N -2.89 0.71 1.07; Mo -1.61 1.85 2.04; Mo -0.12 -1.29 -2.97; Mo 0.05 -3.17 -0.70; N 2.48 -1.72 1.39; Mo 2.78 -1.81 -0.52"}, "at_the_top": {"neighbours": {"Mo": {"count": 8, "shortest_Å": 2.57, "mean_Å": 3.11}, "N": {"count": 5, "shortest_Å": 2.08, "mean_Å": 2.28}}, "charge_e": 1.41, "volume_Å³": 15.2, "moment_μB": 0.0, "cell's_moment_μB": 0.1, "atoms_near": "N 0.99 0.74 1.67; N 1.59 -1.37 0.18; N -0.73 1.93 -0.74; N -1.25 -1.89 -0.34; Mo 0.91 2.38 0.32; N 0.38 -1.17 -2.43; Mo 2.81 0.24 0.50; Mo -2.88 -0.83 0.33; Mo 0.19 -2.97 0.69; Mo -2.12 2.13 0.75; Mo 2.12 -1.49 -1.72; N 0.49 -1.78 2.57; N -2.13 -1.39 2.11; N -1.35 0.88 -3.08; N -3.41 1.00 -0.29; Mo 0.03 2.24 2.78; Mo -0.55 -2.94 -2.00; N 2.85 2.19 -0.07"}, "moving_most_across_the_top": "the guest", "at_the_end": {"neighbours": {"Mo": {"count": 9, "shortest_Å": 2.65, "mean_Å": 3.07}, "N": {"count": 5, "shortest_Å": 2.04, "mean_Å": 2.13}}, "charge_e": 1.49, "volume_Å³": 14.7, "moment_μB": 0.0}, "jump_Å": 2.48, "neighbours_left_behind": 8, "other_atoms_that_moved_over_1_Å": [], "band": [[0.0, 0.0], [0.1, 0.33], [0.2, 0.1], [0.2, 0.09], [0.3, 0.26], [0.7, 1.2], [1.1, 1.98], [1.4, 2.24], [1.9, 1.83], [2.4, 0.47], [2.5, -0.05]], "moved_with_spin": false, "rise_in_the_cell's_pressure_from_start_to_top_GPa": 0.27, "estimated_change_at_a_relaxed_volume_eV": {"barrier": 0.01}}}, {"hop": 4, "cell": 3, "between_sites_of": "Mo", "barrier_eV": {"r²SCAN": 1.14, "PBEsol": 1.11}, "end_over_start_eV": {"r²SCAN": -0.27, "PBEsol": -0.55, "RPBE": -0.16}, "substitution_energy_eV": {"r²SCAN": 0.35, "PBEsol": 0.33, "RPBE": 0.32}, "binding_to_the_vacancy_eV": {"r²SCAN": 0.11, "PBEsol": 0.09, "RPBE": 0.09}, "activation_over_the_host's_own_atom_eV": {"r²SCAN": -0.12, "PBEsol": -0.18, "RPBE": -0.13}, "barrier_of_the_host's_own_atom_eV": {"r²SCAN": 1.16, "PBEsol": 1.19, "RPBE": 1.07}, "vacancy's_formation_energy_with_no_guest_eV": {"PBEsol": 1.6, "RPBE": 0.71}, "log10_of_the_hop's_rate_per_s": {"100 °C": {"r²SCAN": -2.5, "PBEsol": -2.1, "RPBE": -1.0, "spread": 1.5}, "400 °C": {"r²SCAN": 4.6, "PBEsol": 4.8, "RPBE": 5.4, "spread": 0.8}}, "in_r²SCAN": {"with_no_vacancy": {"distance_from_the_site_Å": 0.0, "neighbours": {"Mo": {"count": 8, "shortest_Å": 2.64, "mean_Å": 2.93}, "N": {"count": 5, "shortest_Å": 1.97, "mean_Å": 2.14}}, "charge_e": 1.55, "volume_Å³": 12.7, "moment_μB": 0.0}, "at_the_start": {"neighbours": {"Mo": {"count": 7, "shortest_Å": 2.64, "mean_Å": 2.91}, "N": {"count": 5, "shortest_Å": 1.93, "mean_Å": 2.15}}, "charge_e": 1.7, "volume_Å³": 12.5, "moment_μB": 0.0}, "at_the_top": {"neighbours": {"Mo": {"count": 7, "shortest_Å": 2.79, "mean_Å": 3.11}, "N": {"count": 4, "shortest_Å": 1.93, "mean_Å": 1.99}}, "charge_e": 1.78, "volume_Å³": 14.1, "moment_μB": 0.0, "atoms_near": "N 1.78 -0.06 0.76; N -0.32 -0.62 -1.85; N -0.91 0.81 1.61; N -0.99 -1.70 0.58; Mo -2.27 -1.15 -1.16; Mo 0.86 0.84 2.55; Mo -1.79 2.29 0.67; Mo -2.35 -0.62 1.76; Mo -0.74 1.26 -2.62; N -1.33 2.64 -1.22; N 2.34 2.40 -0.11; N 0.64 -1.18 3.13; N 0.64 -3.38 -0.79; N -2.90 0.54 -2.00; Mo 2.43 -1.52 2.18"}, "moving_most_across_the_top": "the guest", "at_the_end": {"neighbours": {"Mo": {"count": 6, "shortest_Å": 2.59, "mean_Å": 3.1}, "N": {"count": 5, "shortest_Å": 1.98, "mean_Å": 2.05}}, "charge_e": 2.11, "volume_Å³": 12.1, "moment_μB": 0.0, "cell's_moment_μB": 0.3}, "jump_Å": 2.8, "neighbours_left_behind": 9, "other_atoms_that_moved_over_1_Å": [], "band": [[0.0, 0.0], [0.4, 0.63], [1.1, 1.15], [1.5, 0.89], [2.0, 0.47], [2.2, 0.35], [2.5, 0.18], [2.4, 0.26], [2.4, 0.26], [2.5, 0.03], [2.8, -0.22]], "moved_with_spin": false, "rise_in_the_cell's_pressure_from_start_to_top_GPa": 0.64, "estimated_change_at_a_relaxed_volume_eV": {"barrier": 0.0}}}], "run_times": ["r²SCAN relaxations and elastic bands in our DFT code, for a hop into a vacancy, 4 runs (111 atoms): 52 to 77 s each on one H100.", "searches for lower electronic states, and single points in r²SCAN, PBEsol and RPBE, in our DFT code, 10 runs (111 to 112 atoms): 28 to 105 s each on one H200.", "a search for paths on the learned potential PET-MAD-S 1.6, 4 runs (111 atoms): 1,039 to 1,189 s each on 4 vCPUs (AMD EPYC).", "r²SCAN relaxations and elastic bands in our DFT code, for a hop into a vacancy, 4 runs (111 atoms): 38 to 42 s each on one H200.", "r²SCAN relaxations in our DFT code, of a guest on the host's site, 4 runs (112 atoms): 118 to 172 s each on 8 vCPUs (AMD EPYC).", "searches for lower electronic states, and single points in r²SCAN, PBEsol and RPBE, in our DFT code, 4 runs (112 atoms): 714 to 1,514 s each on 16 vCPUs (AMD EPYC, Intel Xeon).", "r²SCAN relaxation of an element's crystal in our DFT code, 2 runs (1 atoms): 9 s each on 8 vCPUs (AMD EPYC).", "PBEsol relaxation of an element's crystal in our DFT code, 2 runs (1 atoms): 7 s each on 8 vCPUs (AMD EPYC).", "RPBE relaxation of an element's crystal in our DFT code, 2 runs (1 atoms): 6 to 8 s each on 8 vCPUs (AMD EPYC).", "searches for lower electronic states, and single points in r²SCAN, PBEsol and RPBE, in our DFT code (112 atoms): 51 s on one H100."]}